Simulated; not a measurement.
{"reaction": "Hf(NMe2)4 + H2O → Hf(NMe2)3(OH) + HNMe2", "what": "Exchange of NMe2 in tetrakis(dimethylamido)hafnium (TDMAH) with H2O, in the gas", "ligands": {"NMe2": "dimethylamido", "OH": "hydroxo"}, "about": "Each species is calculated as one uncharged molecule in vacuum, in its lowest form found, whatever its form in a real solid, liquid or vapour. Molecules are chosen to fill series, and some have never been made.", "series": ["Exchange of NMe2 in M(NMe2)4 with H2O, in the gas", "Exchange of X in HfX4 with H2O, in the gas", "Exchange of NMe2 in Hf(NMe2)4 with a co-reactant, in the gas"], "method": {"program": "The DFT code, in Gaussian basis sets, with all electrons and scalar relativity (X2C).", "structures": "Shapes, conformers and spins were searched with the learned potential OrbMol-v2. The lowest few of each spin were then relaxed in PBE0-D3(BJ), which also gave the harmonic vibrations. That used x2c-TZVPPall on C and H, and the energies' basis on other atoms.", "energies": "Single points on those structures, each with a search for lower electronic states, in x2c-TZVPPall (quadruple zeta from K on) with added diffuse functions, and with no counterpoise correction. Open shells are unrestricted, and so is a singlet where that lowers it. Each species has the spin that is lowest in ωB97M-V, which is the main method. ωB97M(2) is a double hybrid.", "CCSD(T)": "On restricted Hartree–Fock orbitals, in x2c-TZVPPall, plus MP2's change on going to x2c-QZVPPall with added diffuse functions. Hf to Hg instead have cc-pwCVTZ-PP and cc-pwCVQZ-PP, with core potentials. The valence is correlated, with any shells just under it, and the rest is frozen. It isn't extrapolated to a complete basis.", "thermal_terms": "An ideal gas at 1 bar, of rigid rotors with PBE0-D3(BJ)'s unscaled harmonic vibrations. The entropy of modes under about 100 cm⁻¹ is damped by Grimme's formula. Only one conformer counts, so entropies and free energies of floppy molecules are rough. All the methods share these terms, and the spin–orbit shift.", "charges_and_bond_orders": "Intrinsic charges and spin populations come from the DFT code's own form of intrinsic atomic orbitals, and bond orders are Wiberg–Mayer indices in similar orbitals.", "spin_orbit_coupling": "Its shift is that of self-consistent two-component PBE0, in a triple-zeta basis with spin–orbit core potentials on heavy atoms. A light degenerate radical has its first-order lowering instead, and a free F, Cl or Br atom has its hydride's shift plus that lowering (an atom's from the DFT code's built-in PBE atom)."}, "check_against_measurements": "This reaction counts as unchecked, as the check had too few cases like it. On 30 measured exchange enthalpies (nearly all the mean, per ligand, of replacing all of a centre's halides, methyls or hydrides with HF or water), ωB97M-V is off by a mean of 5 kJ/mol (11%), and passes the marks that were set beforehand.", "check_of_the_search": "Of 139 random reactions that were searched again, with 2.5 times the effort and other random starts, 0 of 263 species and 2 of 32 saddles came out over 4 kJ/mol lower. The largest fall in a barrier was 41 kJ/mol (13%). The reaction enthalpies moved by a mean of 0.1 kJ/mol (0.04%). That leaves out 1 whose repeat hadn't ended.", "products_less_reactants": {"enthalpy_at_298_K_kJ_per_mol": {"ωB97M-V": -61.1, "PBE0-D3(BJ)": -56.0, "r²SCAN-D4": -61.9, "ωB97M(2)": -57.4, "CCSD(T)": -59.3}, "agreement": "The 5 values agree on its sign. They span 6 kJ/mol, or 10% of ωB97M-V's.", "its_parts_kJ_per_mol": {"ωB97M-V electronic energy": -64.1, "spin–orbit shift": 0.4, "PBE0-D3(BJ) zero-point energy": 6.3, "heating to 298 K": -3.6}, "PBE0-D3(BJ)_entropy_at_298_K_J_per_mol_K": 36, "ωB97M-V_Gibbs_energy_at_1_bar_kJ_per_mol": {"298 K": -72, "500 K": -81, "700 K": -90}, "D3(BJ)_dispersion's_part_of_PBE0's_value_kJ_per_mol": 12.6}, "barrier": {"path": "One step, in the reactant's spin, in which one molecule of the co-reactant binds to the centre, and passes a hydrogen to the leaving ligand's donor atom. No other mechanism was searched, and one may be faster. Any complex of the two reactants isn't calculated here. Where a Lewis acid meets a base such as NH3 or H2O, the barrier from their complex can be higher by 100 kJ/mol or more.", "search": "It's the lowest found in 40 tries with the learned potential OrbMol-v2, refined in PBE0-D3(BJ). Only the potential's own saddle, which lies close by, was followed downhill to both sides.", "check_against_measurements": "This kind of step is unchecked, as the check had no such case. A check on 9 measured activation energies (of β-hydride elimination from alkyls of B, Al and Ga, and of the decay of SiH4, Si2H6 and GeH4) missed its marks, as only 5 gave a saddle in PBE0. With ωB97M-V added for such saddles, 9 of the same cases give one, and ωB97M-V is off by a mean of 10 kJ/mol (6.3%), and most on Si2H6, whose saddle lies under its products. Its changes between like molecules are 83% off, and too few are clear for a verdict.", "notes": ["The saddle lies below the separate reactants, which first bind to each other."], "from_the_separate_reactants_to_the_saddle_without_tunnelling": {"enthalpy_at_298_K_kJ_per_mol": {"ωB97M-V": -26.7, "PBE0-D3(BJ)": -28.4, "r²SCAN-D4": -33.2, "ωB97M(2)": -25.9, "CCSD(T)": -26.6}, "agreement": "The 5 values agree on its sign. They span 7 kJ/mol, or 27% of ωB97M-V's.", "its_parts_kJ_per_mol": {"ωB97M-V electronic energy": -24.3, "spin–orbit shift": 0.4, "PBE0-D3(BJ) zero-point energy": 3.8, "heating to 298 K": -6.7}, "PBE0-D3(BJ)_entropy_at_298_K_J_per_mol_K": -164, "ωB97M-V_Gibbs_energy_at_1_bar_kJ_per_mol": {"298 K": 22, "500 K": 55, "700 K": 87}, "D3(BJ)_dispersion's_part_of_PBE0's_value_kJ_per_mol": -14.6}, "saddle_in_PBE0-D3(BJ)": {"imaginary_wavenumber_cm⁻¹": 294, "breaking": [{"bond": "O–H", "length_Å": 1.081, "order": 0.54}, {"bond": "Hf–N", "length_Å": 2.202, "order": 0.57}], "forming": [{"bond": "N–H", "length_Å": 1.482, "order": 0.28}, {"bond": "Hf–O", "length_Å": 2.356, "order": 0.29}], "moving_hydrogen's_intrinsic_charge_e": 0.35, "centre's_intrinsic_charge_e": 1.41, "atoms_Å": "Hf 0.000 0.000 0.000; C -2.989 -0.321 -1.048; N -1.684 0.194 -1.406; C -1.403 -0.012 -2.808; H -3.788 0.169 -1.623; H -3.078 -1.401 -1.231; H -3.195 -0.146 0.011; H -1.401 -1.077 -3.079; H -0.420 0.388 -3.074; H -2.143 0.489 -3.448; C 1.948 -2.183 -1.217; N 0.663 -1.799 -0.700; C -0.274 -2.895 -0.760; H 1.888 -2.506 -2.268; H 2.646 -1.348 -1.160; H 2.378 -3.025 -0.653; H -1.243 -2.611 -0.339; H 0.082 -3.765 -0.188; H -0.449 -3.238 -1.791; C 2.830 0.969 0.831; N 1.777 0.982 -0.149; C 2.118 1.757 -1.309; H 2.539 0.376 1.701; H 3.075 1.982 1.186; H 3.759 0.535 0.428; H 1.305 1.749 -2.046; H 2.319 2.812 -1.062; H 3.013 1.372 -1.820; C -1.372 0.274 2.729; N -0.487 -0.518 1.905; C -0.016 -1.681 2.617; H -1.718 1.162 2.197; H -2.256 -0.302 3.039; H -0.871 0.613 3.648; H 0.640 -2.280 1.984; H 0.547 -1.401 3.520; H -0.849 -2.320 2.946; O -1.089 2.089 0.003; H -1.525 1.547 -0.825; H -0.641 2.893 -0.258"}}, "rates": {"method": "Transition-state theory for this one path, with no tunnelling or recrossing, for a free precursor molecule in 100 Pa of the co-reactant. It's capped where the step or its reverse would outrun the collisions of hard spheres 5 Å across. Where the two bind by over about 90 kJ/mol, most of the precursor can be held as their complex, and reacts more slowly than this. It's the forward rate alone, in the high-pressure limit, so a small molecule at a reactor's pressure can be far slower, and a surface far faster. The rates aren't checked against measurements, and an error of 10 kJ/mol changes one 8-fold at 300 °C. The methods share their entropies, whose error can be tenfold too, and isn't in the spread.", "200 °C": {"log10_of_the_rate_per_s": {"ωB97M-V": 4.4, "PBE0-D3(BJ)": 4.6, "r²SCAN-D4": 5.1, "ωB97M(2)": 4.3, "CCSD(T)": 4.4}, "spread_across_methods_in_powers_of_ten": 0.8, "in_ωB97M-V": {"set_by": "the saddle", "ΔH_kJ_per_mol": -27, "log10_of_the_prefactor_of_exp(−ΔH/RT)_per_s": 1.4}}, "300 °C": {"log10_of_the_rate_per_s": {"ωB97M-V": 4.0, "PBE0-D3(BJ)": 4.2, "r²SCAN-D4": 4.6, "ωB97M(2)": 3.9, "CCSD(T)": 4.0}, "spread_across_methods_in_powers_of_ten": 0.7, "in_ωB97M-V": {"set_by": "the saddle", "ΔH_kJ_per_mol": -27, "log10_of_the_prefactor_of_exp(−ΔH/RT)_per_s": 1.6}}, "400 °C": {"log10_of_the_rate_per_s": {"ωB97M-V": 3.7, "PBE0-D3(BJ)": 3.9, "r²SCAN-D4": 4.2, "ωB97M(2)": 3.7, "CCSD(T)": 3.7}, "spread_across_methods_in_powers_of_ten": 0.6, "in_ωB97M-V": {"set_by": "the saddle", "ΔH_kJ_per_mol": -26, "log10_of_the_prefactor_of_exp(−ΔH/RT)_per_s": 1.7}}}, "species": [{"species": "Hf(NMe2)4", "name": "tetrakis(dimethylamido)hafnium (TDMAH)", "formula": "C8H24HfN4", "spin": "singlet", "starts_relaxed": {"by the learned potential": 32, "by DFT, until clearly higher": 2}, "in_PBE0-D3(BJ)": {"bonds_to_the_centre": [{"ligand": "NMe2", "count": 4, "distances_Å": {"Hf–N": 2.037}, "bond_order": 0.95, "relaxed_force_constant_N_per_m": 295, "ligand's_intrinsic_charge_e": -0.35}], "angles_degrees": {"N–Hf–N": [109, 110]}, "centre's_charge_e": {"intrinsic": 1.38, "Bader": 2.45}, "dipole_moment_D": 0.01, "highest_filled_level_eV": -5.77, "orbital_gap_eV": 5.47, "zero_point_energy_kJ_per_mol": 851.6, "entropy_at_298_K_J_per_mol_K": 632, "strongest_harmonic_infrared_bands_[cm⁻¹,km/mol]": [[989, 544], [1214, 177], [1290, 211], [2962, 997], [2994, 418]], "atoms_Å": "Hf 0.000 0.000 0.000; C -2.978 0.730 -0.700; N -1.653 0.371 -1.131; C -1.562 0.243 -2.564; H -3.298 1.694 -1.122; H -3.725 -0.018 -1.006; H -3.022 0.812 0.388; H -2.258 -0.514 -2.956; H -0.553 -0.059 -2.868; H -1.789 1.190 -3.077; C 2.290 -1.946 -0.928; N 0.897 -1.706 -0.658; C 0.079 -2.859 -0.944; H 2.461 -2.215 -1.982; H 2.885 -1.056 -0.715; H 2.688 -2.770 -0.318; H -0.980 -2.644 -0.759; H 0.353 -3.722 -0.319; H 0.166 -3.176 -1.994; C 2.376 1.677 0.791; N 1.301 1.558 -0.163; C 1.300 2.635 -1.117; H 2.343 0.863 1.524; H 2.324 2.622 1.354; H 3.363 1.642 0.306; H 0.472 2.526 -1.822; H 1.192 3.615 -0.628; H 2.233 2.668 -1.699; C -0.897 0.944 2.714; N -0.543 -0.226 1.950; C -0.604 -1.430 2.736; H -0.818 1.850 2.104; H -1.929 0.893 3.092; H -0.238 1.082 3.585; H -0.325 -2.298 2.136; H 0.078 -1.389 3.599; H -1.614 -1.607 3.134"}}, {"species": "H2O", "name": "water", "formula": "H2O", "smiles": "O", "spin": "singlet"}, {"species": "Hf(NMe2)3(OH)", "name": "tris(dimethylamido)(hydroxo)hafnium", "formula": "C6H19HfN3O", "spin": "singlet", "starts_relaxed": {"by the learned potential": 32, "by DFT, until clearly higher": 2}, "in_PBE0-D3(BJ)": {"bonds_to_the_centre": [{"ligand": "NMe2", "count": 3, "distances_Å": {"Hf–N": 2.029}, "bond_order": 0.97, "relaxed_force_constant_N_per_m": 310, "ligand's_intrinsic_charge_e": -0.33}, {"ligand": "OH", "count": 1, "distances_Å": {"Hf–O": 1.945}, "bond_order": 0.96, "relaxed_force_constant_N_per_m": 287, "ligand's_intrinsic_charge_e": -0.42}], "angles_degrees": {"N–Hf–N": [106, 107, 108], "N–Hf–O": [111, 114]}, "centre's_charge_e": {"intrinsic": 1.44, "Bader": 2.51}, "dipole_moment_D": 0.73, "highest_filled_level_eV": -5.86, "orbital_gap_eV": 5.53, "zero_point_energy_kJ_per_mol": 671.5, "entropy_at_298_K_J_per_mol_K": 585, "strongest_harmonic_infrared_bands_[cm⁻¹,km/mol]": [[991, 384], [1292, 152], [2965, 686], [2998, 293], [4026, 160]], "atoms_Å": "Hf 0.000 0.000 0.000; C 2.378 0.902 1.611; N 1.035 1.252 1.215; C 0.592 2.480 1.823; H 2.690 -0.043 1.156; H 3.106 1.668 1.304; H 2.467 0.783 2.701; H 0.613 2.422 2.922; H -0.431 2.710 1.521; H 1.228 3.329 1.534; C -2.790 -0.034 1.165; N -1.967 0.499 0.106; C -2.717 1.335 -0.795; H -2.210 -0.686 1.826; H -3.627 -0.630 0.773; H -3.221 0.764 1.787; H -3.150 2.205 -0.277; H -2.077 1.710 -1.596; H -3.553 0.790 -1.258; C 1.541 1.397 -2.384; N 0.604 0.424 -1.889; C 0.042 -0.384 -2.945; H 1.068 2.088 -3.098; H 2.384 0.922 -2.908; H 1.946 1.989 -1.562; H -0.671 -1.115 -2.546; H -0.503 0.225 -3.681; H 0.813 -0.947 -3.491; O 0.277 -1.854 0.518; H 0.541 -2.751 0.349"}}, {"species": "HNMe2", "name": "dimethylamine", "formula": "C2H7N", "smiles": "CNC", "spin": "singlet"}], "run_times": ["search over shapes, conformers and spins, with the learned potential OrbMol-v2, 4 runs (3 to 37 atoms): 13 to 566 s each on 4 vCPUs (AMD EPYC).", "PBE0-D3(BJ) relaxations and vibrations, in the DFT code, 2 runs (30 to 37 atoms): 435 to 608 s each on 16 vCPUs (AMD EPYC).", "single points in four functionals, with PBE0's charges and bond orders, in the DFT code, 3 runs (30 to 40 atoms): 138 to 224 s each on 16 vCPUs (AMD EPYC).", "PBE0-D3(BJ) relaxations and vibrations, in the DFT code, 2 runs (3 to 10 atoms): 7 to 17 s each on 4 vCPUs (AMD EPYC).", "single points in four functionals, with PBE0's charges and bond orders, in the DFT code, 2 runs (3 to 10 atoms): 13 to 28 s each on 4 vCPUs (AMD EPYC).", "PBE0 single points without and with spin–orbit coupling, in the DFT code, 2 runs (37 to 40 atoms): 15 to 18 s each on 16 vCPUs (AMD EPYC).", "CCSD(T) in a triple-zeta basis, and MP2 in a quadruple-zeta one, in the DFT code (37 atoms): 112 s on one H100.", "PBE0 single points without and with spin–orbit coupling, in the DFT code, 2 runs (3 to 10 atoms): 3 to 4 s each on 4 vCPUs (AMD EPYC).", "CCSD(T) in a triple-zeta basis, and MP2 in a quadruple-zeta one, in the DFT code (3 atoms): 3 s on 4 vCPUs (AMD EPYC).", "PBE0 single points without and with spin–orbit coupling, in the DFT code (30 atoms): 16 s on 8 vCPUs (AMD EPYC).", "CCSD(T) in a triple-zeta basis, and MP2 in a quadruple-zeta one, in the DFT code, 2 runs (30 to 40 atoms): 64 to 130 s each on one H200.", "CCSD(T) in a triple-zeta basis, and MP2 in a quadruple-zeta one, in the DFT code (10 atoms): 11 s on 8 vCPUs (AMD EPYC).", "search for the saddle point, with the learned potential OrbMol-v2 (40 atoms): 2,501 s on 4 vCPUs (AMD EPYC).", "PBE0-D3(BJ) saddle search and vibrations, in the DFT code (40 atoms): 477 s on 16 vCPUs (AMD EPYC)."]}